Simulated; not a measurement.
{"formula": "Mg2Au9Zn", "space_group": "P4/mmm", "property": "plasma frequency and Fermi velocity", "method": {"name": "r²SCAN", "program": "The DFT code and BoltzTraP2 26.3.1", "known_error": "In our tests on 28 metals, its plasma frequencies missed the measured ones by 13% in the median and were mostly too high, most of all in the magnets Fe and FeSn, at 1.7 and 2.6 times the measured."}, "notes": ["BoltzTraP2 interpolated the bands from 1656 irreducible k-points. The sums over the Fermi surface are at 300 K, without spin–orbit coupling. The plasma frequency is Drude's, unscreened. All electrons are taken to have one mean free path λ, which isn't calculated. Correlations that make electrons heavier are left out."], "values": {"plasma_frequency_eV": 7.69, "rms_fermi_velocity_1e5_m_per_s": 11.4, "resistivity_times_mean_free_path_1e-16_ohm_m2": 9.71, "lowest_plasma_frequency_eV": 7.69, "highest_plasma_frequency_eV": 7.7, "resistivity_times_mean_free_path_along_best_axis_1e-16_ohm_m2": 9.67, "resistivity_times_mean_free_path_along_worst_axis_1e-16_ohm_m2": 9.78}, "structure": {"cell": {"a": 4.092, "c": 12.254}, "sites": [["Mg", "2g", 0, 0, 0.3317], ["Au", "1c", 0.5, 0.5, 0], ["Au", "2e", 0, 0.5, 0.5], ["Au", "2h", 0.5, 0.5, 0.3317], ["Au", "4i", 0, 0.5, 0.1641], ["Zn", "1a", 0, 0, 0]], "relaxed_in": "r²SCAN", "starting_structure": "a calculated one from the Alexandria database"}, "ground_state": {"method": "r²SCAN", "program": "dft", "energy_above_hull_meV_per_atom": 23, "magnetic_order": "none"}, "notes_on_the_results": {"notes": ["The plasma frequency is 7.69 eV in the ab plane and 7.70 along c, with a root mean square of 7.69. On their own k-mesh, these sums have 0.30 states per eV and atom at the Fermi level.", "The resistivity times λ is 9.67 × 10⁻¹⁶ Ω m² in the ab plane and 9.78 along c, with a harmonic mean of 9.71."]}, "run_times": {"this_property": ["r²SCAN single point with band energies (12 atoms, 256 k-points, bands at 50 k-points): 17 s on 4 vCPUs (AMD EPYC).", "r²SCAN single point with band energies, 10 runs (12 atoms, 256 k-points): from 10 s (bands at 270 k-points) to 37 s (bands at 552 k-points) on 16 vCPUs, summing to 3.4 min.", "BoltzTraP2, band interpolation and Boltzmann transport, 5 runs (12 atoms, 8 bands): from 16 s (676 irreducible k-points) to 45 s (1,656 irreducible k-points) on 4 vCPUs (AMD EPYC), summing to 2.1 min.", "Together these used 63 vCPU-minutes."]}}